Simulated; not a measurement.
{"material": "amorphous SiO₂/largely crystalline HfO₂ with an oxide layer of 75% Ba and 25% W", "family": "dipole layers between amorphous silica and largely crystalline hafnia", "design": {"dopant": "W", "codopant": "Ba", "share": 75}, "added_cations_1e14_per_cm2": {"Ba": 5.44, "W": 1.81}, "method": "Learned potentials made this structure. NEP89 quenched the two films, and PET-MAD relaxed them, and then, with every mass set to 25 u, melted the middle of the stack at 5000 K, held it at 3200 K for 4.5 ps, cooled it to 1400 K in 9 ps and then to 100 K, and relaxed it. r²SCAN at 500 eV (PAW, Γ point, dipole correction) then relaxed it for up to 12 steps, towards 0.12 eV/Å. Atoms tagged 0 stayed where the potentials put them, and those tagged 2 moved as one body. The undoped stacks' and crystalline oxides' values were calculated beforehand in the DFT code, with the same PAW files. A threshold shift is the vacuum step of a blank, which is the same stack with a layer of HfO₂, less this stack's.", "check_against_measurements": "This method missed its check: for six elements, differences between mean shifts were 0.32 V off, where 0.25 was allowed and predicting no change gives 0.44. That supports a large change's direction, and not its size. The other quantities are unchecked. No measured shift was compared for Ba. No measured shift was compared for W.", "limits": "There is no silicon channel, gate metal or fixed charge, and the layer was put at the interface by hand. The potentials have no explicit long-range electrostatics. PET-MAD's energies favour large dipoles more than r²SCAN's do, so it probably exaggerates differences between layers. The slab's free faces can set its gap. The melt's height is fixed by an assumed volume for each oxide, which the added thickness mostly repeats.", "note": "This is one small glass. Its step scatters from glass to glass by 0.6 to 1.2 V, depending on the layer, so only the mean of many is a prediction. A state's shares are as the DFT code divides it among the atoms, and another division would give other shares.", "zero_of_the_shifts": "The blank only adds HfO₂ to HfO₂, which should shift nothing, yet its vacuum step lies 0.26 ± 0.05 V from that of the stack with no layer, for an unknown cause. So the zero of these shifts is unsure by about that much, and those from the blank were mostly more negative than the measured ones.", "threshold_shift_of_all_cells_V": {"mean": -1.109, "standard_error": 0.077, "cells": 126, "mean_from_the_stack_with_no_layer": -0.844}, "r2SCAN": {"vacuum_step_hafnia_less_silica_eV": -1.108, "slab_gap_eV": 3.476, "highest_filled_state_shares": {"Si": 0.02, "O": 0.95, "Hf": 0.0, "Ba": 0.03, "W": 0.0}, "lowest_empty_state_shares": {"Si": 0.02, "O": 0.39, "Hf": 0.02, "Ba": 0.01, "W": 0.57}, "threshold_shift_V": -0.265, "largest_force_left_eV_per_angstrom": 0.09, "dopants": {"Ba": {"effective_coordination_number": 5.19, "oxygen_bond_angstrom": 2.647, "share_of_its_oxygens_on_Si": 0.71, "share_of_its_oxygens_on_Hf": 0.33}, "W": {"effective_coordination_number": 4.19, "oxygen_bond_angstrom": 1.806, "share_of_its_oxygens_on_Si": 0.33, "share_of_its_oxygens_on_Hf": 0.44}}, "Si_O_Si_bridges": 40, "oxygens_on_one_Si": 16, "O_O_bonds": 0}, "structure_from_the_learned_potentials": {"cell_angstrom": [10.5, 10.5, 30.0], "elements": "Si Si Si O Si O Si O O O O Si Si Si Si O O Si O Si Si O O Si O Si O O Si O O Si O Si O Si Si O Si Si Si O O O O O O O O Si O O O O Si O O O O O O O O O O O O O O O O O O Hf Hf O O O O O O O O O Hf O O O O O O O O Hf O O O Hf O Hf O O Hf O Hf Hf Hf O O O Hf O O Hf Hf O O Hf O O Hf Hf O O O Hf Hf O O Hf Hf O Hf O O O O Hf Hf O O Hf O O O O O Ba Ba O O Ba O W W Ba O Ba O O O Ba O O", "tags": "10111100011101110101110110100110100001000111000001010100100100000101011121111211211122212221211122121122112222222211222211212111121121211212122111111111111111111111", "positions_angstrom": [[2.686, 7.133, 11.595], [4.583, 10.281, 6.196], [5.24, 6.29, 10.885], [2.111, 1.712, 12.435], [0.288, 8.771, 11.879], [8.078, 4.076, 10.25], [7.96, 3.932, 8.581], [3.571, 0.845, 5.438], [2.392, 4.998, 7.7], [2.783, 3.228, 10.433], [5.847, 7.114, 9.644], [5.448, 0.962, 15.414], [2.43, 1.911, 5.955], [2.228, 1.723, 10.877], [4.434, 3.368, 10.343], [3.094, 0.684, 9.975], [4.439, 0.126, 7.799], [8.79, 4.833, 14.44], [9.932, 1.533, 7.454], [8.001, 5.373, 11.279], [9.96, 1.139, 11.051], [4.32, 7.185, 11.87], [4.771, 2.489, 8.976], [2.967, 3.647, 17.622], [4.66, 4.968, 10.17], [3.667, 1.329, 8.6], [2.764, 6.779, 9.97], [2.744, 3.464, 5.526], [8.448, 7.494, 6.752], [4.027, 0.285, 15.666], [8.644, 5.067, 12.739], [3.612, 7.319, 6.483], [2.02, 6.032, 12.535], [7.721, 10.218, 6.014], [0.664, 5.128, 5.834], [2.115, 6.365, 8.531], [6.062, 6.389, 8.221], [9.432, 2.236, 12.052], [2.249, 4.91, 6.075], [8.604, 1.15, 8.308], [9.87, 1.815, 5.85], [0.726, 1.731, 10.213], [10.48, 8.396, 10.312], [8.821, 6.466, 10.411], [9.361, 3.34, 5.513], [0.924, 1.578, 5.385], [7.606, 2.42, 8.123], [9.434, 7.773, 8.03], [8.337, 8.736, 5.712], [9.919, 7.194, 9.442], [4.711, 6.505, 7.361], [5.193, 2.83, 11.592], [7.852, 10.403, 7.627], [10.34, 10.324, 11.904], [9.651, 4.77, 6.256], [9.295, 4.494, 7.829], [0.574, 6.12, 9.071], [6.132, 10.405, 5.669], [3.072, 6.178, 5.426], [6.56, 5.912, 11.763], [4.128, 8.732, 5.896], [7.008, 7.414, 7.446], [8.808, 6.131, 5.922], [6.715, 4.896, 8.211], [2.352, 7.602, 7.492], [9.999, 7.959, 13.001], [8.712, 0.802, 5.271], [1.938, 8.55, 11.94], [2.51, 1.845, 7.582], [8.852, 0.813, 9.868], [6.47, 0.111, 14.515], [10.307, 4.338, 14.519], [8.681, 1.623, 24.656], [3.401, 7.016, 20.53], [8.667, 10.104, 20.472], [2.053, 4.971, 17.73], [0.79, 10.252, 14.859], [8.651, 3.373, 22.701], [6.065, 4.634, 17.205], [6.597, 7.931, 16.462], [0.997, 8.609, 24.729], [2.44, 8.827, 19.712], [9.704, 5.228, 20.864], [2.165, 1.304, 20.393], [4.806, 5.111, 23.186], [8.685, 8.615, 24.665], [8.648, 10.362, 22.709], [4.304, 5.028, 20.976], [5.926, 3.364, 22.889], [3.436, 1.615, 24.668], [8.654, 6.873, 22.7], [7.45, 0.596, 19.328], [0.681, 6.867, 22.9], [3.282, 3.129, 20.674], [5.237, 2.448, 14.599], [10.28, 6.661, 18.004], [3.437, 8.606, 24.656], [7.395, 6.864, 24.282], [10.279, 1.091, 17.156], [10.061, 5.119, 23.187], [1.476, 6.572, 20.069], [7.092, 5.28, 20.954], [7.39, 3.368, 24.282], [3.402, 6.844, 22.708], [8.205, 7.033, 20.611], [3.556, 10.322, 20.532], [10.061, 8.614, 23.199], [3.396, 10.368, 22.711], [3.397, 3.355, 22.702], [3.435, 5.102, 24.662], [10.062, 1.616, 23.194], [0.995, 1.617, 24.724], [0.992, 5.117, 24.72], [7.393, 10.366, 24.29], [0.5, 5.094, 19.057], [7.316, 8.68, 21.014], [0.674, 3.366, 22.903], [2.146, 10.362, 24.299], [6.246, 8.612, 24.713], [0.675, 10.364, 22.916], [8.493, 3.571, 20.581], [5.831, 5.106, 19.318], [6.24, 5.115, 24.711], [1.491, 3.654, 20.118], [8.682, 5.123, 24.652], [8.228, 7.314, 17.233], [5.893, 1.552, 18.778], [0.017, 10.337, 19.422], [4.552, 0.075, 18.85], [2.145, 6.858, 24.292], [0.486, 8.289, 19.255], [6.775, 3.232, 19.551], [4.805, 1.616, 23.192], [9.979, 8.375, 21.076], [6.243, 1.621, 24.715], [9.586, 1.74, 20.946], [4.513, 8.594, 21.144], [4.813, 8.61, 23.189], [0.54, 1.799, 19.186], [5.921, 10.365, 22.905], [9.129, 8.937, 16.058], [2.145, 3.362, 24.29], [5.927, 6.861, 22.891], [8.815, 8.484, 18.891], [4.702, 1.632, 21.0], [9.71, 3.446, 18.904], [4.53, 6.641, 18.965], [4.292, 8.651, 17.169], [0.875, 6.71, 14.818], [5.237, 5.478, 14.682], [3.789, 3.724, 16.223], [0.548, 4.197, 11.668], [7.482, 3.892, 14.829], [0.04, 9.998, 16.4], [5.655, 4.071, 15.56], [2.194, 2.001, 14.816], [1.207, 8.92, 17.264], [7.057, 1.894, 12.68], [6.073, 1.601, 16.819], [1.993, 2.358, 17.74], [4.168, 3.466, 18.801], [7.304, 8.217, 13.995], [8.642, 6.213, 15.335], [7.448, 6.261, 18.76]]}, "structure_after_r2SCAN": {"cell_angstrom": [10.5, 10.5, 30.0], "elements": "Si Si Si O Si O Si O O O O Si Si Si Si O O Si O Si Si O O Si O Si O O Si O O Si O Si O Si Si O Si Si Si O O O O O O O O Si O O O O Si O O O O O O O O O O O O O O O O O O Hf Hf O O O O O O O O O Hf O O O O O O O O Hf O O O Hf O Hf O O Hf O Hf Hf Hf O O O Hf O O Hf Hf O O Hf O O Hf Hf O O O Hf Hf O O Hf Hf O Hf O O O O Hf Hf O O Hf O O O O O Ba Ba O O Ba O W W Ba O Ba O O O Ba O O", "tags": "10111100011101110101110110100110100001000111000001010100100100000101011121111211211122212221211122121122112222222211222211212111121121211212122111111111111111111111", "positions_angstrom": [[2.764, 7.115, 11.543], [4.583, 10.281, 6.196], [5.304, 6.223, 10.922], [2.234, 1.327, 12.462], [0.367, 8.699, 11.876], [8.106, 4.019, 10.23], [7.96, 3.932, 8.581], [3.571, 0.845, 5.438], [2.392, 4.998, 7.7], [2.868, 3.076, 10.588], [5.864, 7.062, 9.665], [6.05, 0.433, 15.311], [2.43, 1.911, 5.955], [2.313, 1.544, 10.931], [4.503, 3.288, 10.411], [3.172, 0.59, 9.947], [4.439, 0.126, 7.799], [9.102, 4.489, 14.294], [9.932, 1.533, 7.454], [8.066, 5.292, 11.273], [10.018, 1.059, 11.058], [4.386, 7.157, 11.865], [4.771, 2.489, 8.976], [3.487, 3.062, 17.521], [4.68, 4.897, 10.264], [3.667, 1.329, 8.6], [2.831, 6.76, 9.927], [2.744, 3.464, 5.526], [8.448, 7.494, 6.752], [4.67, -0.353, 15.499], [8.769, 5.004, 12.695], [3.612, 7.319, 6.483], [2.114, 5.976, 12.437], [7.721, 10.218, 6.014], [0.664, 5.128, 5.834], [2.115, 6.365, 8.531], [6.062, 6.389, 8.221], [9.454, 2.187, 12.002], [2.249, 4.91, 6.075], [8.604, 1.15, 8.308], [9.87, 1.815, 5.85], [0.82, 1.595, 10.253], [10.506, 8.359, 10.309], [8.83, 6.415, 10.382], [9.361, 3.34, 5.513], [0.924, 1.578, 5.385], [7.606, 2.42, 8.123], [9.434, 7.773, 8.03], [8.337, 8.736, 5.712], [9.923, 7.176, 9.437], [4.711, 6.505, 7.361], [5.327, 2.74, 11.614], [7.852, 10.403, 7.627], [10.297, 10.223, 11.932], [9.651, 4.77, 6.256], [9.295, 4.494, 7.829], [0.586, 6.111, 9.069], [6.132, 10.405, 5.669], [3.072, 6.178, 5.426], [6.64, 5.857, 11.773], [4.128, 8.732, 5.896], [7.008, 7.414, 7.446], [8.808, 6.131, 5.922], [6.715, 4.896, 8.211], [2.352, 7.602, 7.492], [10.177, 7.786, 12.978], [8.712, 0.802, 5.271], [2.022, 8.535, 11.864], [2.51, 1.845, 7.582], [8.898, 0.774, 9.852], [7.105, -0.294, 14.355], [10.639, 4.09, 14.206], [9.237, 1.013, 24.529], [3.931, 6.414, 20.412], [9.209, 9.506, 20.359], [2.547, 4.367, 17.616], [1.259, 9.693, 14.801], [9.206, 2.764, 22.574], [6.567, 4.102, 17.078], [7.035, 7.527, 16.45], [1.552, 7.999, 24.602], [2.977, 8.227, 19.583], [10.246, 4.623, 20.751], [2.706, 0.705, 20.284], [5.361, 4.502, 23.059], [9.24, 8.006, 24.538], [9.204, 9.753, 22.582], [4.854, 4.427, 20.863], [6.481, 2.755, 22.762], [3.991, 1.006, 24.541], [9.209, 6.264, 22.573], [7.958, -0.002, 19.256], [1.236, 6.258, 22.773], [3.812, 2.522, 20.556], [5.732, 1.908, 14.506], [10.772, 6.091, 17.908], [3.992, 7.997, 24.529], [7.95, 6.255, 24.155], [10.788, 0.629, 17.048], [10.616, 4.51, 23.06], [2.009, 5.976, 19.939], [7.642, 4.668, 20.834], [7.945, 2.759, 24.155], [3.957, 6.235, 22.581], [8.746, 6.434, 20.503], [4.099, 9.714, 20.397], [10.617, 8.005, 23.072], [3.951, 9.758, 22.584], [3.952, 2.746, 22.575], [3.99, 4.493, 24.535], [10.617, 1.007, 23.067], [1.55, 1.008, 24.597], [1.547, 4.507, 24.593], [7.948, 9.757, 24.163], [1.007, 4.514, 18.942], [7.872, 8.077, 20.931], [1.229, 2.757, 22.776], [2.701, 9.753, 24.172], [6.801, 8.003, 24.586], [1.23, 9.754, 22.789], [9.019, 2.972, 20.457], [6.357, 4.517, 19.202], [6.796, 4.506, 24.584], [2.032, 3.063, 19.986], [9.237, 4.514, 24.526], [8.643, 6.83, 17.16], [6.413, 0.952, 18.685], [0.541, 9.753, 19.244], [5.07, -0.53, 18.707], [2.7, 6.249, 24.166], [1.02, 7.692, 19.127], [7.31, 2.646, 19.409], [5.36, 1.007, 23.065], [10.544, 7.793, 20.954], [6.798, 1.012, 24.588], [10.141, 1.136, 20.826], [5.05, 7.992, 21.012], [5.368, 8.001, 23.062], [1.074, 1.221, 19.078], [6.476, 9.756, 22.778], [9.589, 8.466, 16.033], [2.701, 2.753, 24.164], [6.482, 6.251, 22.764], [9.342, 7.919, 18.814], [5.254, 1.029, 20.852], [10.232, 2.857, 18.792], [5.03, 6.033, 18.842], [4.669, 8.045, 17.056], [1.15, 6.408, 14.764], [5.625, 4.981, 14.602], [4.292, 3.148, 16.122], [0.64, 4.126, 11.565], [7.9, 3.441, 14.677], [0.516, 9.503, 16.357], [6.111, 3.567, 15.439], [2.818, 1.347, 14.767], [1.702, 8.378, 17.152], [7.116, 1.323, 12.305], [6.615, 1.057, 16.729], [2.554, 1.743, 17.634], [4.688, 2.89, 18.691], [7.677, 7.798, 13.936], [8.989, 5.782, 15.31], [7.922, 5.728, 18.66]]}, "run_times": ["melt and quench of 2 cells with the learned potential PET-MAD, 64 runs (164 atoms): 1,806 to 5,911 s each on 4 vCPUs (AMD EPYC, Intel Xeon).", "r²SCAN relaxation, 127 runs (164 atoms): 127 to 850 s each on 16 vCPUs (AMD EPYC, Intel Xeon).", "HSE06 single point, 4 runs (164 atoms): 457 to 719 s each on 16 vCPUs (AMD EPYC)."]}